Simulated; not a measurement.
{"formula": "BaTiO3", "space_group": "P4mm", "property": "a dopant's or impurity's charge states, levels and formation energy", "of": {"defect": "W on Ti's site"}, "series": ["Guests on Ti's site in BaTiO3 (P4mm)", "W on Ti's site in different crystals"], "results": {"r²SCAN": {"method": {"name": "r²SCAN supercell at one k-point, searched from several starting structures in PBEsol, corrected for its size, and set against HSE06's band edges, with the energies of the states that are stable or nearly so from a larger supercell of 130 atoms", "program": "VASP 6.6.1 for the supercells and the alignment of the band edges, and our DFT code for the host's permittivities, gap in HSE06 and competing phases, with our own scripts for the search, the relaxations and the size correction", "known_error": "As it's run here, against 33 measured levels of 4d and 5d metals on a site (21 in Si or Ge), this method was 0.18 eV off on average, or 14% of the gap (35% at worst), and mostly too high, where guessing mid-gap is 26% off. Any that it didn't find in the gap (5) count as at its edge. That passed our mark. The tests of the method as it's run here weren't blind: the calculation, and our rules for which values count, were refined after results on those cases had been seen, though nothing was fitted to them. Formation energies were checked only for 8 interstitial 3d metals in Si, and were 0.43 eV (16%) from measured ones on average, and mostly too low.", "formation_energies": "They are VASP's, all lowered by 0.34 eV, which is our DFT code's difference from it on single points at a charge of +2, each with its own elements. That is because VASP's PAW files here are lighter. The codes' difference can change with the guest's valence and bonds, so at another charge most of that shift may not apply."}, "values": {"host_band_gap_in_HSE06_eV": 3.31, "stable_charges": [2, 1, 0], "further_charges_may_be_stable": true, "transition_levels": [{"charges": "+2/+1", "rests_on": "the carrier's orbital in the distorted cell without it, which avoids self-interaction", "above_valence_band_eV": 3.07, "below_conduction_band_eV": 0.24, "kind": "electron localised at the defect"}, {"charges": "+1/0", "above_valence_band_eV": null, "below_conduction_band_eV": null}], "formation_energy_with_fermi_level_at_valence_band_top_eV": {"+2": -5.78, "+1": -2.71, "0": null}, "formation_energy_with_fermi_level_in_mid_gap_eV": -2.47, "growth_for_these_energies": {"favours_the_defect": "most", "chemical_potentials_from_elements_at_0_K_eV": {"W": 0.0, "Ti": -3.4}, "in_equilibrium_with": ["elemental W", "solid BaWO₄ from the Materials Project", "solid Ba₇W₄O₁₉ (structure from our own calculations)"]}, "unpaired_electrons": {"+2": 0, "+1": 1}, "capture_of_a_carrier": {"charge_before": 1, "captures": "hole", "zero_phonon_line_eV": 3.07, "relaxation_energy_eV": 0.54, "mean_phonon_energy_meV": 78, "huang_rhys_factor": 6.8, "classical_barrier_to_nonradiative_capture_eV": 3.0, "emission_peak_if_radiative_eV": 2.53, "emission_width_at_300_K_eV": 0.51}}, "bader_charges": {"method": "Bader's partition of r²SCAN's density in our DFT code, on VASP's structures and spins, in units of e. They are usually much smaller than formal charges.", "by_the_cell's_charge": {"+2": {"guest": 3.1, "atom_that_it_replaces": 2.3, "nearest_neighbours": [{"element": "O", "count": 6, "mean_charge": -1.26, "in_the_perfect_crystal": -1.29}]}}}, "second_code": {"method": "Our DFT code repeated the stable states in r²SCAN as single points on VASP's structures and spins, with its own PAW files and its own energies of the elements. It then searched each for a lower electronic state, with the spin free and the atoms held. The structures, the band edges, any change in a larger supercell and any hydrogen-like estimate are taken from the first calculation, so those aren't checked. For a localised carrier only the closed shell at its structure was repeated, since its energy is taken from that.", "levels_above_valence_band": {"(+2/+1)": {"VASP_eV": 3.07, "dft_eV": 3.12, "difference_as_percent_of_the_gap": 1.4}}, "formation_energy_from_the_elements_in_mid_gap": {"dft_eV": 0.94, "difference_as_percent": -26.9}, "search_by_charge": {"+2": "It found no state more than 0.05 eV lower."}}}, "HSE06": {"method": {"name": "HSE06 supercell at one k-point, with the atoms relaxed from where r²SCAN left them after a search in PBEsol, and corrected for its size, with r²SCAN's changes of energy in a larger supercell of 130 atoms", "program": "Our DFT code, after the semilocal runs in VASP 6.6.1, with our own scripts for the search, the relaxations and the size correction", "known_error": "As it's run here, against 33 measured levels of 4d and 5d metals on a site (21 in Si or Ge), this method was 0.12 eV off on average, or 10% of the gap (32% at worst), and mostly too high, where guessing mid-gap is 26% off. Any that it didn't find in the gap (6) count as at its edge. That passed our mark. The tests of the method as it's run here weren't blind: the calculation, and our rules for which values count, were refined after results on those cases had been seen, though nothing was fitted to them."}, "values": {"host_band_gap_eV": 3.35, "stable_charges": [2, 1, 0], "further_charges_may_be_stable": true, "transition_levels": [{"charges": "+2/+1", "above_valence_band_eV": 2.98, "below_conduction_band_eV": 0.37}, {"charges": "+1/0", "above_valence_band_eV": null, "below_conduction_band_eV": null}], "capture_of_a_carrier": {"charge_before": 1, "captures": "hole", "zero_phonon_line_eV": 2.98, "relaxation_energy_eV": 0.91, "mean_phonon_energy_meV": 79, "huang_rhys_factor": 11.5, "classical_barrier_to_nonradiative_capture_eV": 1.17, "emission_peak_if_radiative_eV": 2.07, "emission_width_at_300_K_eV": 0.66}}}, "DD-RSH-CAM": {"method": {"name": "DD-RSH-CAM supercell at one k-point, with the atoms relaxed from where r²SCAN left them after a search in PBEsol, and corrected for its size, with r²SCAN's changes of energy in a larger supercell of 130 atoms", "program": "Our DFT code, after the semilocal runs in VASP 6.6.1, with our own scripts for the search, the relaxations and the size correction", "known_error": "As it's run here, against 31 measured levels of 4d and 5d metals on a site (21 in Si or Ge), this method was 0.17 eV off on average, or 13% of the gap (32% at worst), and mostly too high, where guessing mid-gap is 25% off. Any that it didn't find in the gap (6) count as at its edge. That passed our mark. It gave no value for 2 more. The tests of the method as it's run here weren't blind: the calculation, and our rules for which values count, were refined after results on those cases had been seen, though nothing was fitted to them."}, "values": {"host_band_gap_eV": 4.31, "stable_charges": [2, 1, 0], "further_charges_may_be_stable": true, "transition_levels": [{"charges": "+2/+1", "above_valence_band_eV": 3.25, "below_conduction_band_eV": 1.06}, {"charges": "+1/0", "above_valence_band_eV": 3.9, "below_conduction_band_eV": 0.41}], "capture_of_a_carrier": {"charge_before": 1, "captures": "hole", "zero_phonon_line_eV": 3.25, "relaxation_energy_eV": 1.12, "mean_phonon_energy_meV": 79, "huang_rhys_factor": 14.1, "classical_barrier_to_nonradiative_capture_eV": 1.01, "emission_peak_if_radiative_eV": 2.13, "emission_width_at_300_K_eV": 0.74}}}}, "formation_energy_from_the_elements_in_mid_gap": {"about": "The guest comes from its element at 0 K, and any atom that it replaces returns to its own, so no compound limits their chemical potentials. The Fermi level is in the middle of HSE06's gap, and each method has its own lowest charge there. The elements have r²SCAN's structures and magnetic orders in each method, but for weak moments and moves worth under 0.05 eV, and any change that r²SCAN found in a larger supercell is added in each. Unless it's noted otherwise, the r²SCAN and rev-vdW-DF2 values are VASP's, shifted by our DFT code's difference from it on single points in r²SCAN. The HSE06 value comes from the same code and supercells as its levels, with no dispersion forces. The rev-vdW-DF2 value comes from single points in VASP on r²SCAN's structures and spins, at each charge within 0.5 eV of the lowest in r²SCAN. HSE06's and rev-vdW-DF2's formation energies haven't been checked against measurements. HSE06's value rests on elemental Ti and W, and a hybrid is poorly suited to a metal with partly filled d bands. The shift of VASP's values is 0.34 eV downwards.", "r²SCAN": {"program": "VASP, shifted towards our DFT code", "charge": 2, "energy_eV": 0.94}, "HSE06": {"program": "our DFT code", "charge": 2, "energy_eV": 1.25, "by_charge_with_fermi_level_at_valence_band_top_eV": {"+2": -2.1, "+1": 0.88}}, "rev-vdW-DF2": {"program": "VASP, shifted towards our DFT code", "charge": 2, "energy_eV": 0.97}, "agreement": {"on_the_sign": "they agree", "spread_eV": 0.31, "spread_as_percent_of_the_mean_size": 29}}, "explaining_quantities": {"about": "These are for the first supercell, and the charges that came out stable, except those whose energy is only an estimate. Each functional relaxes from the last one's structure, and stops once it's predicted to gain under 8 meV more (16 in r²SCAN, after its first step), so distances may be a few hundredths of an Å off its own minimum, or still the last one's. One k-point can split bonds that should be equal, by as much as 6% for a soft centre in a narrow gap, and so a splitting of that size doesn't show a real distortion. A guest's move off its site may be false too. Orbitals are Kohn–Sham ones at the supercell's one k-point, which misses the band edges, and count from that functional's own valence-band top with no correction for the cell's charge, so they aren't transition levels. The nearest atoms needn't all be bonded.", "host_band_edges_on_r²SCAN's_structure_with_the_mean_potentials_aligned": {"r²SCAN": {"valence_band_top_eV": 0.0, "conduction_band_bottom_eV": 2.18}, "HSE06": {"valence_band_top_eV": -0.72, "conduction_band_bottom_eV": 2.58}}, "r²SCAN": {"moments_and_shares": "within VASP's atomic spheres", "nearest_atoms_of_the_replaced_atom_Å": {"O": [1.85, 1.99, 1.99, 1.99, 2.0, 2.27]}, "by_charge": {"+2": {"nearest_atoms_Å": {"O": [1.85, 1.91, 1.91, 1.92, 1.92, 2.08]}, "guest_off_its_site_Å": 0.1, "largest_move_of_a_host_atom_Å": 0.09, "the_cell's_moment_μB": 0, "highest_filled_orbital": {"eV": -0.23, "percent_on_the_guest": 0}, "lowest_empty_orbital": {"eV": 2.49, "percent_on_the_guest": 8}}, "+1": {"nearest_atoms_Å": {"O": [1.92, 1.92, 1.94, 1.95, 1.96, 1.97]}, "guest_off_its_site_Å": 0.14, "largest_move_of_a_host_atom_Å": 0.16, "percent_of_the_trapped_carrier_on_the_guest": 9}}}, "HSE06": {"moments_and_shares": "Hirshfeld's and Voronoi's, in our DFT code", "nearest_atoms_of_the_replaced_atom_Å": {"O": [1.8, 1.98, 1.99, 2.0, 2.0]}, "by_charge": {"+2": {"nearest_atoms_Å": {"O": [1.83, 1.89, 1.91, 1.91, 1.91, 2.15]}, "guest_off_its_site_Å": 0.09, "largest_move_of_a_host_atom_Å": 0.12, "the_cell's_moment_μB": 0, "highest_filled_orbital": {"eV": -0.24, "percent_on_the_guest": 0}, "lowest_empty_orbital": {"eV": 3.76, "percent_on_the_guest": 7}}, "+1": {"nearest_atoms_Å": {"O": [1.88, 1.9, 1.93, 1.93, 1.94, 1.95]}, "guest_off_its_site_Å": 0.15, "largest_move_of_a_host_atom_Å": 0.21, "the_cell's_moment_μB": 1, "moment_on_the_guest_μB": 0.03, "highest_filled_orbital": {"eV": 2.21, "percent_on_the_guest": 2}, "lowest_empty_orbital": {"eV": 3.77, "percent_on_the_guest": 10}}}}, "DD-RSH-CAM": {"moments_and_shares": "Hirshfeld's and Voronoi's, in our DFT code", "nearest_atoms_of_the_replaced_atom_Å": {"O": [1.78, 1.98, 1.99, 2.0, 2.01]}, "by_charge": {"+2": {"nearest_atoms_Å": {"O": [1.81, 1.89, 1.9, 1.91, 1.91, 2.18]}, "guest_off_its_site_Å": 0.08, "largest_move_of_a_host_atom_Å": 0.11, "the_cell's_moment_μB": 0, "highest_filled_orbital": {"eV": -0.26, "percent_on_the_guest": 0}, "lowest_empty_orbital": {"eV": 4.71, "percent_on_the_guest": 13}}, "+1": {"nearest_atoms_Å": {"O": [1.87, 1.9, 1.92, 1.93, 1.93, 1.94]}, "guest_off_its_site_Å": 0.15, "largest_move_of_a_host_atom_Å": 0.24, "the_cell's_moment_μB": 1, "moment_on_the_guest_μB": 0.01, "highest_filled_orbital": {"eV": 1.58, "percent_on_the_guest": 1}, "lowest_empty_orbital": {"eV": 4.72, "percent_on_the_guest": 17}}, "0": {"nearest_atoms_Å": {"O": [1.86, 1.91, 2.01, 2.02, 2.02, 2.02]}, "guest_off_its_site_Å": 0.16, "largest_move_of_a_host_atom_Å": 0.26, "the_cell's_moment_μB": 2, "moment_on_the_guest_μB": 0.7, "highest_filled_orbital": {"eV": 2.38, "percent_on_the_guest": 50}, "lowest_empty_orbital": {"eV": 4.78, "percent_on_the_guest": 9}}}}}, "structure": {"host": {"relaxed_in": "r²SCAN", "relaxed_by": "our DFT code", "cell": {"a": 3.972, "c": 4.113}, "sites": [["Ba", "1a", 0, 0, 0], ["Ti", "1b", 0.5, 0.5, 0.4818], ["O", "1b", 0.5, 0.5, 0.0394], ["O", "2c", 0.5, 0, 0.5223]], "starting_structure": "a measured one from the Crystallography Open Database"}, "defect_in_r²SCAN": {"supercell_vectors_Å": [[-3.972, -7.944, -4.113], [3.972, -7.944, 4.113], [-7.944, 3.972, 4.113]], "the_16_nearest_atoms_from_the_guest_by_charge_Å": {"+2": [["O", 0.01, 0.01, -1.85], ["O", -1.9, 0.0, 0.07], ["O", 0.01, -1.91, 0.08], ["O", 1.92, 0.01, 0.08], ["O", 0.01, 1.92, 0.08], ["O", 0.01, 0.01, 2.08], ["Ba", 1.99, -2.0, 2.06], ["Ba", 2.0, 2.01, 2.06], ["Ba", -2.0, -1.99, -2.09], ["Ba", -2.01, -2.0, 2.07], ["Ba", -2.01, 1.99, -2.09], ["Ba", -2.01, 2.01, 2.07], ["Ba", 2.0, -2.0, -2.1], ["Ba", 2.01, 2.0, -2.11], ["Ti", 0.0, -4.03, -0.09], ["Ti", -0.02, 4.03, -0.09]], "+1": [["O", 0.01, 0.0, -1.92], ["O", -1.92, 0.01, 0.02], ["O", 1.94, 0.0, 0.03], ["O", 0.01, -1.95, 0.01], ["O", 0.02, 1.96, 0.01], ["O", 0.0, 0.01, 1.97], ["Ba", 1.99, -2.0, 2.02], ["Ba", -2.01, -1.99, 2.03], ["Ba", 2.0, 2.01, 2.02], ["Ba", -2.01, 2.01, 2.02], ["Ba", -1.99, -1.98, -2.11], ["Ba", 1.99, 1.99, -2.13], ["Ba", 1.99, -1.99, -2.12], ["Ba", -2.0, 1.99, -2.11], ["Ti", 0.01, -4.03, -0.12], ["Ti", -0.03, 4.03, -0.11]]}}}, "notes": {"on all the methods": ["By its imaginary polar vibration the perfect crystal would distort at 0 K, and these numbers are for the undistorted form.", "Charges from +2 to 0 were calculated, in a supercell of 60 atoms whose images lie 9.8 Å apart. There, at one mean-value k-point, away from Γ, VASP relaxed 16 defect structures with PBEsol, and then, with r²SCAN, the best at each charge that the defect held. A relaxation stops, often at its first step in the second functional, once it is predicted to gain under 4 meV more in the first or 8 meV in the second (16 after its first step), and that gain is counted. One that runs out of steps may have up to 50 meV left. The size correction (after Kumagai and Oba) uses a static permittivity taken as 21 to over 200 by axis. In our DFT code's perturbation theory with r²SCAN a polar vibration is imaginary, at 130i cm⁻¹, so the crystal has no static permittivity of its own, and that vibration is taken as real and very soft. Of the structures in PBEsol, 4 began from random distortions, at a charge of +2. Where PBEsol left other forms near the best there, the lowest few were relaxed in r²SCAN too. That stage found no clearly lower state that is counted.", "Only the nearest neighbours are listed, so longer bonds may be left out.", "Every value leaves out spin–orbit coupling, which in r²SCAN hardly changes the host's gap. It is strong in the 5d shell of W, so any level or spin that involves that shell is less sure.", "The host was relaxed with its symmetry kept. On a coarser k-mesh that both codes took, VASP's gap with the supercell's PAW files differs from our DFT code's in HSE06 by −0.095 eV (−2.9%), and in DD-RSH-CAM by −0.104 eV (−2.4%). The conduction-band bottom is set by our DFT code's gap, so depths below it from VASP's cells would change by as much against VASP's own.", "DD-RSH-CAM's share of exact exchange comes from the electronic permittivity in r²SCAN, and wasn't made self-consistent. Fitted to the screening in the random-phase approximation on r²SCAN's bands, its inverse range is 1.45 Å⁻¹.", "The search can still miss a lower structure. In 91 settled defects of a random sample, twelve further random starting structures at each charge that they held lowered the least energy at some Fermi level by over 0.1 eV in 11, in r²SCAN's first supercell. The median of those falls was 0.4 eV (17% of the gap), and the largest 1.9 eV. Counting unstable charges too, 27 of 424 states fell by over 0.1 eV. This record's values include no such further random structures.", "To scale any error here, 0.1 eV is 3% of this crystal's gap in HSE06. The tests and other runs of ours that the methods' notes cite mostly used earlier builds of the programs."], "on r²SCAN": ["Aligned by the mean electrostatic potential, HSE06's valence-band top lies 0.73 eV below r²SCAN's, and its conduction-band bottom 0.40 eV above r²SCAN's, whose gap is 2.18 eV with the supercell's settings. Unless it is said below, a deep level stays put while those edges move, so its depth changes by that edge's shift.", "With r²SCAN, VASP also relaxed the states that are stable or nearly so in a larger supercell, of 130 atoms whose images lie 12.6 Å apart, and corrected them likewise. That changed their energies by +0.11 eV at +2 and −0.06 eV at +1 with the electron trapped. The results include those changes, while the structures are the first cell's. Any other charge takes the change of the nearest one that was repeated without a trapped carrier. Counting from the valence-band top, the first cell alone gave (+2/+1) at 3.23 eV; (+1/0) not settled. A still larger cell might move (+2/+1) and the formation energy by up to as much again, either way.", "At the level (+2/+1) the electron is localised on a single Ti (one with 6 O neighbours). Its energy is taken from the orbital that it fills, in the distorted cell with that orbital empty, since r²SCAN would spread it out, and moves with the conduction-band bottom from r²SCAN to HSE06. The level (+1/0) isn't given: a further electron may well be held like the one before it, but this method can't show how deeply. It isn't known whether the defect can turn negative.", "At a charge of +2, it has 6 O at 1.85 to 2.08 Å, where Ti had 5 O at 1.82 to 1.99 Å. At a charge of +1 the defect has the localised electron. 61% of its orbital is on one Ti, with 9% on one W nearby. The Ti's 6 bonds to O, of 1.95 to 2.21 Å, change by between −0.07 and +0.14 Å.", "At a charge of +1 the defect can capture a hole from the valence-band top, which frees 3.07 eV. The atoms then move, by 1.2 amu^½ Å in mass-weighted distance, and give 0.54 eV to phonons, so the emission peaks at 2.53 eV. That relaxation includes its change of −0.03 eV from the first supercell to the larger one in r²SCAN, since that cell changed the two charges' energies unequally. Of the first supercell's 0.57 eV, 0.26 eV is the correction for the cell's size, mostly for the ions' polarisation beyond it. The motion and its forces are only those within the cell. By the forces that set off that motion, the phonons' mean energy is 78 meV, and so the Huang–Rhys factor is 6.8. That makes the band 0.48 eV wide at half its height in the cold, and 0.51 eV at 300 K. The two states' parabolas cross 3.0 eV up, which is the classical barrier to capture without light. Any error in HSE06's gap passes into these energies. Stiff modes rule the phonons' mean energy, so the Huang–Rhys factor is a lower bound. This isn't the light of a transition within W's own d or f shells, which wasn't calculated. The hole is taken from its band's edge, though by this method it first traps itself in this crystal, by perhaps 0.20 eV, which would lower the zero-phonon line by as much. In our tests of an earlier version of this method in GaN, emission peaks were 0.15 to 0.9 eV too low, or 4 to 26% of its gap.", "Where W has a partly filled d or f shell, its levels are less sure, since r²SCAN misplaces such a shell.", "These numbers aren't settled, and are only for information. With the Fermi level at the valence-band top, the formation energy came out at 0.60 eV or less at a charge of 0. A bound isn't a run's energy, but that of the next charge with a weakly bound carrier added.", "O₂ is taken as no richer than at 1000 K and 1 bar, and all else is at 0 K. With the Fermi level less than 2.89 eV above the valence-band top its energy is below zero, so it would form until it had pushed the Fermi level back.", "In such a compound of Ti, HSE06's gap may be too wide as well as too narrow, and the levels' depths err with it. The edges' error also passes into the formation energies of charged states, and of those with a shallow or localised carrier.", "The chemical potentials rest on energies at 0 K in r²SCAN, by our DFT code, of the elements, the host and any competing phases, each relaxed within its symmetry and searched for lower magnetic states in small cells. Those phases were picked from lists of known and predicted crystals by earlier calculations and learned potentials' estimates, so one may have been missed. Unmeasured cells that seem to be only the host with a little of the guest weren't counted.", "The potentials depend on a compound of which our lists have no measured structure. If it isn't really so stable, the defect would usually cost less."], "on HSE06": ["Our DFT code then relaxed the perfect cell and three of the defect's structures in HSE06, on the same lattice. The perfect cell's atoms moved by up to 0.03 Å, which gained 0.16 eV, and the defect's structures were given the same moves beforehand. The valence-band top and the gap of 3.35 eV are HSE06's by our DFT code for the crystal's own cell, whose atoms were relaxed likewise, but on a k-mesh and with its symmetry kept. That widened the gap by 0.04 eV.", "At each structure's end our DFT code searched for a lower electronic state, with the net spin free. The atoms were held in that search, so it can miss a state that is lower only once they have moved. For the states that count it found none more than 0.03 eV lower.", "With r²SCAN, VASP also relaxed the states that are stable or nearly so in a larger supercell, of 130 atoms whose images lie 12.6 Å apart, and corrected them likewise. That changed their energies by +0.11 eV at +2 and −0.06 eV at +1. HSE06 wasn't run in that cell, and its energies at those charges are given the same changes. A still larger cell might move a level by up to as much again, either way. Any other charge takes the change of the nearest one that was repeated without a trapped carrier. Where its own electron is spread and not trapped, that state takes the change of the one without it.", "As the Fermi level rises through the gap, the defect's charge goes from +2 to +1, then 0. (+2/+1) lies 2.98 eV above the valence-band top and 0.37 eV below the conduction-band bottom. (+1/0) isn't settled: at a charge of 0, a further electron may well be held like the one before it, but this method can't show by how much. It isn't known whether the defect can turn negative.", "Counting from the valence-band top, the study from r²SCAN's energies, in HSE06's gap of 3.31 eV on r²SCAN's structure, has (+2/+1) at 3.07 eV; (+1/0) not settled. That study's energy at a charge of +1 isn't plain r²SCAN's, whose self-interaction tends to spread a carrier. The trapped electron's energy is taken from its orbital, as calculated in the same structure without that carrier.", "At a charge of +2, it has 6 O at 1.83 to 2.15 Å, where Ti had 6 O at 1.77 to 2.34 Å. At a charge of +1, with one unpaired electron and 77% of the atoms' spin on one Ti, it has 6 O at 1.88 to 1.95 Å, where Ti had 5 O at 1.77 to 2.00 Å.", "The defect's own relaxation in HSE06 gained 0.08 eV at +2, 0.13 eV at +1 and 0.42 eV at 0.", "At a charge of +1 the defect can capture a hole from the valence-band top, which frees 2.98 eV. The atoms then move, by 1.8 amu^½ Å in mass-weighted distance, and give 0.91 eV to phonons, so the emission peaks at 2.07 eV. Of that relaxation, 0.24 eV is the correction for the cell's size, mostly for the ions' polarisation beyond it. The motion and its forces are only those within the cell. By the forces that set off that motion, the phonons' mean energy is 79 meV, and so the Huang–Rhys factor is 12. That makes the band 0.63 eV wide at half its height in the cold, and 0.66 eV at 300 K. The two states' parabolas cross 1.2 eV up, which is the classical barrier to capture without light. Any error in HSE06's gap passes into these energies. Stiff modes rule the phonons' mean energy, so the Huang–Rhys factor is a lower bound. This isn't the light of a transition within W's own d or f shells, which wasn't calculated. This hybrid's light, as it's calculated here, wasn't checked against measurement.", "Where W has a partly filled d or f shell, its levels are less sure, since its starting structures and spins come from semilocal functionals, and a hybrid too can misplace such a shell.", "These further numbers aren't settled. By HSE06's own states, at +2, +1 and 0, (+1/0) lies 0.14 eV inside the conduction band.", "In such a compound of Ti, HSE06's gap may be too wide as well as too narrow, and the levels' depths err with it."], "on DD-RSH-CAM": ["Our DFT code then relaxed the perfect cell and three of the defect's structures in DD-RSH-CAM, on the same lattice. The perfect cell's atoms moved by up to 0.04 Å, which gained 0.24 eV, and the defect's structures were given the same moves beforehand. The valence-band top and the gap of 4.31 eV are DD-RSH-CAM's by our DFT code for the crystal's own cell, whose atoms were relaxed likewise, but on a k-mesh and with its symmetry kept. That widened the gap by 0.05 eV. DD-RSH-CAM's share of exact exchange falls from 100% at short range to 18% at long range, which is the inverse of the crystal's electronic permittivity, and is half way between at 0.3 Å. Where a band edge is made of d levels whose shell isn't full, DD-RSH-CAM's gap can be far too wide: by 1 to 3 eV in the monoxides from MnO to NiO (Liu et al., 2020, J. Phys.: Condens. Matter 32, 015502). In our tests it is 0.7 eV too wide in TiO₂, whose shell is empty, and in LiCoO₂, whose cobalt has no moment, it is 6.5 eV where HSE06 gives 4.2.", "At each structure's end our DFT code searched for a lower electronic state, with the net spin free. The atoms were held in that search, so it can miss a state that is lower only once they have moved. For the states that count it found none more than 0.03 eV lower.", "With r²SCAN, VASP also relaxed the states that are stable or nearly so in a larger supercell, of 130 atoms whose images lie 12.6 Å apart, and corrected them likewise. That changed their energies by +0.11 eV at +2 and −0.06 eV at +1. DD-RSH-CAM wasn't run in that cell, and its energies at those charges are given the same changes. A still larger cell might move a level by up to as much again, either way. Any other charge takes the change of the nearest one that was repeated without a trapped carrier. Where its own electron is spread and not trapped, that state takes the change of the one without it.", "As the Fermi level rises through the gap, the defect's charge goes from +2 to +1, then 0. (+2/+1) lies 3.25 eV above the valence-band top and 1.06 eV below the conduction-band bottom. (+1/0) lies 3.90 eV above the valence-band top and 0.41 eV below the conduction-band bottom. No negative state was found to be stable in the gap.", "Counting from the valence-band top, the study from r²SCAN's energies, in HSE06's gap of 3.3 eV, has (+2/+1) at 3.07 eV; (+1/0) not settled. That puts (+2/+1) 0.24 eV below HSE06's conduction-band bottom. That study's energy at a charge of +1 isn't plain r²SCAN's, whose self-interaction tends to spread a carrier. The trapped electron's energy is taken from its orbital, as calculated in the same structure without that carrier.", "At a charge of +2, it has 6 O at 1.81 to 2.18 Å, where Ti had 6 O at 1.76 to 2.35 Å. At a charge of +1, with one unpaired electron and 83% of the atoms' spin on one Ti, it has 6 O at 1.87 to 1.94 Å, where Ti had 5 O at 1.76 to 2.01 Å. At a charge of 0, with two unpaired electrons and 75% of the atoms' spin on one Ti and one W, it has 6 O at 1.86 to 2.02 Å, where Ti had 5 O at 1.76 to 2.01 Å.", "The defect's own relaxation in DD-RSH-CAM gained 0.11 eV at +2, 0.25 eV at +1 and 0.72 eV at 0.", "At a charge of +1 the defect can capture a hole from the valence-band top, which frees 3.25 eV. The atoms then move, by 2.1 amu^½ Å in mass-weighted distance, and give 1.12 eV to phonons, so the emission peaks at 2.13 eV. Of that relaxation, 0.23 eV is the correction for the cell's size, mostly for the ions' polarisation beyond it. The motion and its forces are only those within the cell. By the forces that set off that motion, the phonons' mean energy is 79 meV, and so the Huang–Rhys factor is 14. That makes the band 0.70 eV wide at half its height in the cold, and 0.74 eV at 300 K. The two states' parabolas cross 1.0 eV up, which is the classical barrier to capture without light. Any error in DD-RSH-CAM's gap passes into these energies. Stiff modes rule the phonons' mean energy, so the Huang–Rhys factor is a lower bound. This isn't the light of a transition within W's own d or f shells, which wasn't calculated. This hybrid's light, as it's calculated here, wasn't checked against measurement.", "Where W has a partly filled d or f shell, its levels are less sure, since its starting structures and spins come from semilocal functionals, and a hybrid too can misplace such a shell. No run was made at a negative charge, since the search stops where PBEsol shows no level of the defect's own for more electrons, so such a state isn't ruled out."]}, "run_times": ["HSE06 single point, with a search for lower states, in our DFT code, 2 runs (60 atoms): 104 to 219 s each on 8 vCPUs (AMD EPYC).", "HSE06 relaxation, with a search for lower states, in our DFT code, 4 runs (60 atoms): 163 to 1,154 s each on 8 vCPUs (AMD EPYC).", "HSE06 band edges of the host in our DFT code (5 atoms): 8 s on 16 vCPUs (AMD EPYC).", "HSE06 relaxation of the host's own cell in our DFT code (5 atoms): 14 s on 8 vCPUs (AMD EPYC).", "HSE06 band edges of the host in our DFT code (5 atoms): 40 s on 8 vCPUs (Intel Xeon).", "DD-RSH-CAM single point, with a search for lower states, in our DFT code, 2 runs (60 atoms): 126 to 339 s each on 8 vCPUs (AMD EPYC).", "DD-RSH-CAM relaxation, with a search for lower states, in our DFT code, 4 runs (60 atoms): 299 to 2,183 s each on 8 vCPUs (AMD EPYC).", "DD-RSH-CAM band edges of the host in our DFT code (5 atoms): 9 s on 16 vCPUs (AMD EPYC).", "DD-RSH-CAM relaxation of the host's own cell in our DFT code (5 atoms): 21 s on 8 vCPUs (AMD EPYC).", "DD-RSH-CAM band edges of the host in our DFT code (5 atoms): 21 s on 8 vCPUs (AMD EPYC).", "HSE06 single point of a reference in our DFT code, 2 runs (1 to 2 atoms): 19 to 37 s each on 8 vCPUs (AMD EPYC).", "r²SCAN single point, with a search for lower states, in our DFT code, 3 runs (60 atoms): 29 to 62 s each on 8 vCPUs (AMD EPYC).", "r²SCAN single point of a reference in our DFT code, 2 runs (1 to 2 atoms): 4 to 6 s each on 8 vCPUs (AMD EPYC)."]}